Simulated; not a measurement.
{"formula": "La2Zr2O7", "space_group": "Cmc2_1", "property": "Raman spectrum", "method": {"name": "harmonic modes at Γ, from force constants, Born charges and Raman tensors by perturbation theory in r²SCAN, with Placzek's formula for a powder's areas at 532 nm and 300 K, off resonance", "program": "The DFT code, with our own scripts for the modes, their symmetries and their areas", "known_error": "In our tests on 40 insulators, half of 110 measured Raman lines were met within 1.4%, and nine in ten within 7%; the line of largest area was the one that is measured strongest in 8 of 10 crystals (whose spectra we took from memory), and no efficiency was set against a measured one."}, "notes": ["Strongest means of largest area. Widths aren't calculated, and a narrow line may stand taller.", "Only a few kinds of bond are examined in naming a mode's motion, so it may also stretch others.", "Wavevectors q are in the reciprocal axes of the conventional cell.", "The remaining notes are on the crystal's structure and ground state.", "The gap in r²SCAN is typically 20 to 30% too narrow, by our tests."], "caution": "Some of these results are doubtful; see the notes after them.", "values": {"lines_allowed_by_symmetry": 63, "strongest_line_cm-1": 348, "strongest_line_percent_of_area": 12, "strongest_line_efficiency_1e-9_per_cm_per_sr": 76, "total_efficiency_1e-9_per_cm_per_sr": 620, "lines": [{"frequency_cm-1": 32, "symmetry": "A1", "area_percent_of_strongest": null, "kinetic_energy_and_motion": "La 77%, O 19%"}, {"frequency_cm-1": 57, "symmetry": "B2", "area_percent_of_strongest": 7, "kinetic_energy_and_motion": "La 59%, Zr 24%, O 18%"}, {"frequency_cm-1": 66, "symmetry": "B1", "area_percent_of_strongest": "<1", "kinetic_energy_and_motion": "La 79%"}, {"frequency_cm-1": 81, "symmetry": "A2", "area_percent_of_strongest": 43, "kinetic_energy_and_motion": "La 74%, Zr 20%"}, {"frequency_cm-1": 87, "symmetry": "A1", "area_percent_of_strongest": 6, "kinetic_energy_and_motion": "La 75%"}, {"frequency_cm-1": 97, "symmetry": "A2", "area_percent_of_strongest": 18, "kinetic_energy_and_motion": "La 83%"}, {"frequency_cm-1": 100, "symmetry": "B2", "area_percent_of_strongest": 22, "kinetic_energy_and_motion": "Zr 47%, La 36%, O 17%"}, {"frequency_cm-1": 106, "symmetry": "B2", "area_percent_of_strongest": 5, "kinetic_energy_and_motion": "O 43%, La 40%, Zr 17%"}, {"frequency_cm-1": 108, "symmetry": "A2", "area_percent_of_strongest": 5, "kinetic_energy_and_motion": "O 38%, Zr 36%, La 26%"}, {"frequency_cm-1": 111, "symmetry": "A1", "area_percent_of_strongest": 29, "kinetic_energy_and_motion": "La 54%, O 23%, Zr 23%"}, {"frequency_cm-1": 112, "symmetry": "B1", "area_percent_of_strongest": 13, "kinetic_energy_and_motion": "La 38%, O 37%, Zr 25%"}, {"frequency_cm-1": 116, "symmetry": "A1", "area_percent_of_strongest": 54, "kinetic_energy_and_motion": "La 50%, O 27%, Zr 23%"}, {"frequency_cm-1": 121, "symmetry": "B2", "area_percent_of_strongest": 4, "kinetic_energy_and_motion": "La 60%, O 31%"}, {"frequency_cm-1": 133, "symmetry": "B2", "area_percent_of_strongest": 6, "kinetic_energy_and_motion": "La 72%, Zr 19%"}, {"frequency_cm-1": 144, "symmetry": "B1", "area_percent_of_strongest": 3, "kinetic_energy_and_motion": "Zr 68%, La 16%, O 16%"}, {"frequency_cm-1": 154, "symmetry": "A2", "area_percent_of_strongest": 2, "kinetic_energy_and_motion": "Zr 88%"}, {"frequency_cm-1": 162, "symmetry": "A1", "area_percent_of_strongest": 28, "kinetic_energy_and_motion": "O 57%, La 36%"}, {"frequency_cm-1": 170, "symmetry": "A1", "area_percent_of_strongest": 7, "kinetic_energy_and_motion": "Zr 60%, O 30%"}, {"frequency_cm-1": 177, "symmetry": "B2", "area_percent_of_strongest": 8, "kinetic_energy_and_motion": "O 62%, La 26%"}, {"frequency_cm-1": 198, "symmetry": "A2", "area_percent_of_strongest": 9, "kinetic_energy_and_motion": "O 58%, Zr 28%"}, {"frequency_cm-1": 201, "symmetry": "A1", "area_percent_of_strongest": 1, "kinetic_energy_and_motion": "O 58%, Zr 30%"}, {"frequency_cm-1": 203, "symmetry": "B1", "area_percent_of_strongest": 18, "kinetic_energy_and_motion": "O 62%, Zr 24%"}, {"frequency_cm-1": 210, "symmetry": "A1", "area_percent_of_strongest": 11, "kinetic_energy_and_motion": "O 73%, Zr 17%"}, {"frequency_cm-1": 215, "symmetry": "B2", "area_percent_of_strongest": 18, "kinetic_energy_and_motion": "O 60%, Zr 24%, La 17%"}, {"frequency_cm-1": 219, "symmetry": "B2", "area_percent_of_strongest": 3, "kinetic_energy_and_motion": "O 71%, Zr 16%"}, {"frequency_cm-1": 231, "symmetry": "A1", "area_percent_of_strongest": 3, "kinetic_energy_and_motion": "O 74%, Zr 18%"}, {"frequency_cm-1": 244, "symmetry": "B2", "area_percent_of_strongest": 21, "kinetic_energy_and_motion": "O 72%, Zr 26%"}, {"frequency_cm-1": 252, "symmetry": "A1", "area_percent_of_strongest": 4, "kinetic_energy_and_motion": "O 70%, Zr 24%"}, {"frequency_cm-1": 260, "symmetry": "B1", "area_percent_of_strongest": 7, "kinetic_energy_and_motion": "O 81%, Zr 15%"}, {"frequency_cm-1": 260, "symmetry": "B2", "area_percent_of_strongest": 3, "kinetic_energy_and_motion": "O 75%, Zr 24%"}, {"frequency_cm-1": 264, "symmetry": "A2", "area_percent_of_strongest": 5, "kinetic_energy_and_motion": "O 95%"}, {"frequency_cm-1": 268, "symmetry": "A1", "area_percent_of_strongest": 14, "kinetic_energy_and_motion": "O 79%, Zr 21%"}, {"frequency_cm-1": 270, "symmetry": "A2", "area_percent_of_strongest": 15, "kinetic_energy_and_motion": "O 94%"}, {"frequency_cm-1": 276, "symmetry": "B1", "area_percent_of_strongest": 24, "kinetic_energy_and_motion": "O 90%"}, {"frequency_cm-1": 290, "symmetry": "B2", "area_percent_of_strongest": 4, "kinetic_energy_and_motion": "O 59%, Zr 40%"}, {"frequency_cm-1": 299, "symmetry": "B2", "area_percent_of_strongest": 5, "kinetic_energy_and_motion": "O 61%, Zr 32%"}, {"frequency_cm-1": 304, "symmetry": "A1", "area_percent_of_strongest": 31, "kinetic_energy_and_motion": "Zr 50%, O 45%"}, {"frequency_cm-1": 309, "symmetry": "B1", "area_percent_of_strongest": 11, "kinetic_energy_and_motion": "O 93%"}, {"frequency_cm-1": 328, "symmetry": "A1", "area_percent_of_strongest": 50, "kinetic_energy_and_motion": "O 95%"}, {"frequency_cm-1": 335, "symmetry": "A2", "area_percent_of_strongest": "<1", "kinetic_energy_and_motion": "O 98%"}, {"frequency_cm-1": 341, "symmetry": "A2", "area_percent_of_strongest": 34, "kinetic_energy_and_motion": "O 99%"}, {"frequency_cm-1": 348, "symmetry": "B1", "area_percent_of_strongest": 100, "kinetic_energy_and_motion": "O 100%"}, {"frequency_cm-1": 350, "symmetry": "B2", "area_percent_of_strongest": 3, "kinetic_energy_and_motion": "O 69%, Zr 24%"}, {"frequency_cm-1": 353, "symmetry": "A1", "area_percent_of_strongest": 9, "kinetic_energy_and_motion": "O 67%, Zr 29%"}, {"frequency_cm-1": 371, "symmetry": "B2", "area_percent_of_strongest": 1, "kinetic_energy_and_motion": "O 66%, Zr 31%"}, {"frequency_cm-1": 405, "symmetry": "A1", "area_percent_of_strongest": 3, "kinetic_energy_and_motion": "O 86%; stretches Zr–O"}, {"frequency_cm-1": 428, "symmetry": "A1", "area_percent_of_strongest": 20, "kinetic_energy_and_motion": "O 95%"}, {"frequency_cm-1": 442, "symmetry": "A1", "area_percent_of_strongest": 6, "kinetic_energy_and_motion": "O 89%"}, {"frequency_cm-1": 448, "symmetry": "B2", "area_percent_of_strongest": 4, "kinetic_energy_and_motion": "O 94%; stretches Zr–O"}, {"frequency_cm-1": 458, "symmetry": "B2", "area_percent_of_strongest": 3, "kinetic_energy_and_motion": "O 95%"}, {"frequency_cm-1": 489, "symmetry": "B2", "area_percent_of_strongest": 16, "kinetic_energy_and_motion": "O 96%; stretches Zr–O"}, {"frequency_cm-1": 541, "symmetry": "A1", "area_percent_of_strongest": 13, "kinetic_energy_and_motion": "O 99%; stretches Zr–O"}, {"frequency_cm-1": 542, "symmetry": "A2", "area_percent_of_strongest": 7, "kinetic_energy_and_motion": "O 96%; stretches Zr–O"}, {"frequency_cm-1": 542, "symmetry": "B1", "area_percent_of_strongest": 2, "kinetic_energy_and_motion": "O 97%; stretches Zr–O"}, {"frequency_cm-1": 551, "symmetry": "B2", "area_percent_of_strongest": 1, "kinetic_energy_and_motion": "O 97%; stretches Zr–O"}, {"frequency_cm-1": 556, "symmetry": "A2", "area_percent_of_strongest": 26, "kinetic_energy_and_motion": "O 96%; stretches Zr–O"}, {"frequency_cm-1": 573, "symmetry": "B2", "area_percent_of_strongest": 2, "kinetic_energy_and_motion": "O 95%; stretches Zr–O"}, {"frequency_cm-1": 574, "symmetry": "A1", "area_percent_of_strongest": 5, "kinetic_energy_and_motion": "O 96%; stretches Zr–O"}, {"frequency_cm-1": 579, "symmetry": "B1", "area_percent_of_strongest": 4, "kinetic_energy_and_motion": "O 97%; stretches Zr–O"}, {"frequency_cm-1": 632, "symmetry": "A1", "area_percent_of_strongest": 25, "kinetic_energy_and_motion": "O 90%; stretches Zr–O"}, {"frequency_cm-1": 664, "symmetry": "B2", "area_percent_of_strongest": "<1", "kinetic_energy_and_motion": "O 91%; stretches Zr–O"}, {"frequency_cm-1": 755, "symmetry": "B2", "area_percent_of_strongest": "<1", "kinetic_energy_and_motion": "O 100%; stretches Zr–O"}, {"frequency_cm-1": 763, "symmetry": "A1", "area_percent_of_strongest": 10, "kinetic_energy_and_motion": "O 95%; stretches Zr–O"}], "optical_modes_by_where_symmetry_allows_them": {"Raman": "11A2", "Raman and infrared": "21A1 + 10B1 + 21B2"}, "mean_electronic_permittivity": 4.41}, "structure": {"cell": {"a": 4.087, "b": 27.558, "c": 5.79}, "sites": [["La", "4a", 0, 0.0566, 0], ["La", "4a", 0, 0.2161, 0.4416], ["Zr", "4a", 0, 0.3423, 0.4534], ["Zr", "4a", 0, 0.4461, 0.9679], ["O", "4a", 0, 0.0415, 0.4389], ["O", "4a", 0, 0.1483, 0.9399], ["O", "4a", 0, 0.2849, 0.6849], ["O", "4a", 0, 0.2898, 0.195], ["O", "4a", 0, 0.3901, 0.7405], ["O", "4a", 0, 0.4114, 0.2746], ["O", "4a", 0, 0.4861, 0.6374]], "relaxed_in": "r²SCAN", "starting_structure": "a guess, made by putting other elements into another crystal's structure, and relaxing or resizing it with learned potentials"}, "ground_state": {"method": "r²SCAN", "program": "dft", "energy_above_hull_meV_per_atom": 70, "magnetic_order": "none"}, "notes_on_the_results": {"notes": ["Its lines under 50 cm⁻¹ aren't counted among the strongest, in the shares or in the efficiencies. They lie close to the laser's own line, and their areas go nearly as the inverse square of an unsure frequency. As calculated, and in percent of the strongest line above 50 cm⁻¹, the area is 8 at 32 cm⁻¹.", "In the vibration at 348 cm⁻¹, with the largest move of an atom taken as 0.1 Å, the first-order changes of length include −0.08 to +0.08 Å for La–O (2.36 to 2.72 Å long, and changing most at 2.52).", "For the three strongest lines above 50 cm⁻¹, the sites with at least 15% of the kinetic energy are: O4 (53%) and O3 (46%) in the B1 line at 348 cm⁻¹; La2 (42%), Zr1 (18%) and O2 (17%) in the A1 line at 116 cm⁻¹; O2 (37%) and O6 (28%) in the A1 line at 328 cm⁻¹. An element's sites are numbered in the structure's order.", "Polar modes are given at their transverse frequencies, with only the Raman area that is scattered within about 15 cm⁻¹ of those. Their longitudinal and oblique waves scatter at other frequencies, up to 771 cm⁻¹, and are left out of the lines, the total and the shares.", "Its harmonic spectrum, by frozen waves, has a mode of 102i cm⁻¹ at q = (1/2, 1/2, 0), so the crystal may distort at 0 K, and all of this is for the undistorted structure.", "The remaining notes are on the crystal's structure and ground state.", "The crystal lies 70 meV per atom above another structure of this formula, a measured one (COD 2002248) in space group Fd-3m."]}, "run_times": {"this_property": ["r²SCAN DFPT Γ-point phonons, permittivity and Born charges with their ground state (22 atoms, 40 k-points, further k-points of its own for the field's response): 94 s on 16 vCPUs (AMD EPYC).", "r²SCAN DFPT Raman tensors and χ⁽²⁾ with their ground state (22 atoms, 15 k-points, 40-point k-mesh for the density and further k-points of its own for the field's response): 3.9 min on 16 vCPUs (AMD EPYC).", "Together these used 87 vCPU-minutes."]}}